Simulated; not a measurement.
{"series": "Core levels after adsorption of compounds of Mo on dried amorphous SiO₂, with strained, exposed Si and 1.4 free OH per nm²", "what_changes": "the ligands", "about": "These values are gathered from the members' own records, and the series may have further members that aren't given here. A pair of members is compared in the methods that have both. The methods disagree on it if two put it in opposite orders, each by more than any stated margin, and it's otherwise too close to tell if one is within that margin. Signs are counted likewise. A percentage is null where the mean size is within the margin. Agreement between methods doesn't show that they're right.", "quantities": [{"quantity": "shift from the substrate's own line, of a surface atom that the species has changed, in eV", "methods_and_checks": ["Plane-wave PAW DFT in VASP 6.6.1, as the difference of total energies with and without a core hole, corrected on a surface for the hole's periodic images. Each functional takes the same structure, which r²SCAN+rVV10 in our DFT code relaxed, mostly from a learned potential's proposal. Each element's binding energies are tied to one measured line, so the functionals' agreement on their size shows little, and it's their changes between members that test them. The runs have a frozen core, and on our test molecules r²SCAN's 2p shifts of Al, Si, P and S were on average 6 to 7% larger than all-electron PySCF's, by up to 0.6 eV, and some metals' were off by as large a share or more. A small shift whose initial- and final-state parts nearly cancel can be off by a larger one. A member with unlike atoms of an element gives the sort that its note names. Unless the quantity names an element, that atom can be of another element from one member to the next, as the one that binds comes first. Outside metals each face has its own zero, its vacuum level, so a change of binding energy between faces includes that of their potentials, and spectra wouldn't show it as it stands. Members can differ in their site and coverage, and their own records have the known errors."], "members": [{"member": "MoOCl4", "note": "2p3/2 of surface Si bonded to 4 O, and to Cl of the species; its sort is unchecked against measurements", "r²SCAN": 0.9, "HSE06": 0.97, "PBEsol": 0.82}, {"member": "Mo(C6H6)2", "note": "2p3/2 of surface Si bonded to 4 O, and to Mo of the species; its sort is unchecked against measurements", "r²SCAN": -0.67, "HSE06": -0.59, "PBEsol": -0.55}], "agreement": {"margin": 0.1, "all methods": {"on_each_member's_sign": {"agree": 2, "disagree": 0}, "on_each_pair's_order": {"agree": 1, "disagree": 0}}, "HSE06 against r²SCAN": {"on_each_member's_sign": {"agree": 2, "disagree": 0}, "on_each_pair's_order": {"agree": 1, "disagree": 0}, "mean_difference": 0.075, "mean_absolute_difference_as_percent_of_the_mean_size": 9.6, "mean_absolute_difference_in_changes_between_members_as_percent_of_their_mean_size": 0.6}, "PBEsol against r²SCAN": {"on_each_member's_sign": {"agree": 2, "disagree": 0}, "on_each_pair's_order": {"agree": 1, "disagree": 0}, "mean_difference": 0.02, "mean_absolute_difference_as_percent_of_the_mean_size": 12.7, "mean_absolute_difference_in_changes_between_members_as_percent_of_their_mean_size": 12.7}}}]}